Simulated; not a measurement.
{"formula": "CaMgAg4", "space_group": "P6/mmm", "property": "relaxed structure and formation energy", "method": {"name": "r²SCAN", "program": "dft", "known_error": "On alloys and other crystals with few anions or none in our tests, it missed measured formation enthalpies by 0.05 eV per atom and volumes by 1.5% on average. Its competing phases and elements may have used any of our builds. Put on one zero, their energies agreed within 0.13 meV per atom in nine of ten, but about one magnetic run in fifty ended in another state."}, "notes": ["A learned potential took the relaxation's first steps, and DFT finished it. No distortion of lower symmetry was looked for, except any that an order of spins or orbitals brings, so the crystal may be unstable against one.", "The hull is built from a list of measured and predicted phases of these elements, in the same method. Most of those were relaxed by a learned potential and then loosely by DFT, which in a few left the potential's cell as it was.", "In our tests the cohesive energies of 22 transition metals missed by 0.4 eV per atom on average, and a compound carries its elements' errors in proportion.", "The states at the Fermi level are averaged over about 0.1 eV.", "The formation energy is relative to fcc Ca, hcp Mg and fcc Ag.", "Our list of phases has no other structure of this formula, so none was compared."], "values": {"formation_energy_eV_per_atom": -0.148, "energy_above_hull_meV_per_atom": 78, "cohesive_energy_eV_per_atom": 2.69, "band_gap_eV": 0.0, "states_at_fermi_level_per_eV_per_atom": 0.39, "unenhanced_sommerfeld_coefficient_mJ_per_K2_per_mol_of_atoms": 0.92, "density_g_per_cm3": 6.47, "volume_Å3_per_atom": 21.21, "magnetic_order": "none", "dimensions_of_bonding": 3, "is_polar": false, "nearest_neighbours_Å": {"Ag–Ag": 2.7, "Mg–Ag": 3.06, "Ca–Ag": 3.31}, "neighbours": {"Ca": "12 Ag at 3.31 Å and 2 Mg at 3.35 Å", "Mg": "12 Ag at 3.06 Å and 2 Ca at 3.35 Å", "Ag": "4 Ag (3 at 2.70 and 1 at 2.88 Å), 3 Mg at 3.06 Å and 3 Ca at 3.31 Å"}, "lowest_mixture_of_other_formulas": [{"formula": "Ca2Ag7", "space_group": "Cmcm", "share_of_atoms": 0.5, "formation_energy_eV_per_atom": -0.218, "structure_is_from": "the Materials Project"}, {"formula": "MgAg", "space_group": "Pm-3m", "share_of_atoms": 0.333, "formation_energy_eV_per_atom": -0.211, "structure_is_from": "the Materials Project"}, {"formula": "CaAg2", "space_group": "Imma", "share_of_atoms": 0.167, "formation_energy_eV_per_atom": -0.28, "structure_is_from": "the Materials Project"}], "energy_above_that_mixture_meV_per_atom": 78}, "structure": {"cell": {"a": 4.685, "c": 6.695}, "sites": [["Ca", "1a", 0, 0, 0], ["Mg", "1b", 0, 0, 0.5], ["Ag", "4h", "1/3", "2/3", 0.285]], "relaxed_in": "r²SCAN", "before_relaxation": {"source": "a calculated one from the Alexandria database", "space_group": "P6/mmm", "cell": {"a": 4.759, "c": 6.599}, "sites": [["Ca", "1a", 0, 0, 0], ["Mg", "1b", 0, 0, 0.5], ["Ag", "4h", "1/3", "2/3", 0.28]]}}, "notes_on_the_results": {"notes": ["No lower state came from starting with parallel spins."]}, "run_times": {"relaxation_and_ground_state": ["The learned potential PET-MAD, first guess at the structure, which DFT may not use (6 atoms): 14 s on 4 vCPUs (AMD EPYC).", "r²SCAN single point, 5 runs (6 atoms): from 6 s (384 k-points, light settings) to 19 s (968 k-points) on 4 vCPUs (Intel Xeon), summing to 64 s.", "r²SCAN relaxation (6 atoms, 384 k-points, 4 steps): 20 s on 4 vCPUs (Intel Xeon).", "r²SCAN single point with band energies (6 atoms, 486 k-points, bands at 152 k-points): 22 s on 4 vCPUs (Intel Xeon).", "Together these used 8.0 vCPU-minutes."]}}